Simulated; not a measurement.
{"formula": "Ba3Zr2MoO9", "space_group": "C2/m", "property": "magnetic ground state among collinear orders", "method": {"name": "r²SCAN+U (U = 2.7 eV on Mo)", "program": "dft", "known_error": "On oxides and halides with a U in our tests, it told rightly whether a magnet has a net moment or is an antiferromagnet in 158 of 184, missed measured ordered moments by 0.3 μB on average, and gave an order to 10 of 11 that really have none."}, "notes": ["The moments are spins alone, and a site's is that within a sphere whose radius is about 0.4 of its atom's shortest bond. That holds only a third to three quarters of a 4d or 5d ion's spin.", "The gap in r²SCAN+U may be too narrow, but a U on Mo or W can also open a gap in a crystal that is really a metal.", "With a U, an order of the d orbitals can distort a crystal far more than it really does."], "caution": "Some of these results are doubtful; see the notes after them.", "structure": {"cell": {"a": 10.247, "b": 5.866, "c": 7.219, "beta": 90.68}, "sites": [["Ba", "2a", 0, 0, 0], ["Ba", "4i", 0.3328, 0, 0.6645], ["Zr", "4i", 0.3329, 0, 0.1695], ["Mo", "2c", 0, 0, 0.5], ["O", "2b", 0, 0.5, 0], ["O", "4e", 0.25, 0.25, 0], ["O", "4i", 0.1691, 0, 0.3353], ["O", "8j", 0.0794, 0.2444, 0.6632]], "relaxed_in": "r²SCAN+U (U = 2.7 eV on Mo)", "starting_structure": "a calculated one from the Alexandria database"}, "values": {"magnetic_order": "antiferromagnetic", "kind_of_order_is_decided_in_this_method": true, "net_moment_μB_per_formula_unit": 0.0, "site_moments_μB": {"Mo": [1.08, -1.08]}, "list_of_orders": [{"order": "the ground state's order (spins opposed in none of the Mo–Mo pairs at 5.87 Å, all at 5.90 Å and all at 7.22 Å)", "energy_meV_per_magnetic_atom": -28}, {"order": "spins opposed in none of the Mo–Mo pairs at 5.87 Å, all at 5.90 Å and none at 7.22 Å", "energy_meV_per_magnetic_atom": -28}, {"order": "spins opposed in all of the Mo–Mo pairs at 5.87 Å, half at 5.90 Å and none at 7.22 Å", "energy_meV_per_magnetic_atom": -14.9}, {"order": "spins opposed in all of the Mo–Mo pairs at 5.87 Å, half at 5.90 Å and all at 7.22 Å", "energy_meV_per_magnetic_atom": -14.1}, {"order": "parallel spins", "energy_meV_per_magnetic_atom": 0}]}, "ground_state": {"method": "r²SCAN+U", "program": "dft", "energy_above_hull_meV_per_atom": 1}, "notes_on_the_results": {"notes": ["By their coarse meshes of k-points, the list's energies can be several meV off.", "The crystal's relaxation began in space group P-3m1 with 15 atoms in the primitive cell, and didn't keep that symmetry.", "Spins are parallel out to 5.87 Å, and opposed in all of the Mo–Mo pairs at 5.90 Å and in all at 7.22 Å.", "This is the lowest state found from seven collinear starts. The list's distances and energies, per Mo, are from rougher runs with fewer k-points, on the structure relaxed from parallel spins. With the full k-points, and relaxed only where that promised a gain, this state lies 28 meV per Mo below parallel spins. The list leaves out further states, from −2.4 up.", "The electrons with a U may settle in several states, and this is the lowest that a search found in this cell. The orbitals with a U have less symmetry than the starting structure, and the atoms were free to follow. A run that starts from free atoms' orbitals, with high parallel spins, ends instead in a metal. Before DFT's relaxation, which may have begun from a structure that a learned potential had relaxed, that lies 13 meV per atom above the lowest state that a search of the orbitals finds."]}}